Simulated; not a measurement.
{"formula": "Y5Ni2Ge", "space_group": "I4/mcm", "property": "orbital make-up of the electronic states", "method": {"name": "r²SCAN, with Löwdin's projections of the states", "program": "our DFT code", "known_error": "In our tests on 61 crystals, our DFT code and VASP agreed within 0.05 eV on a centre and 1 point on a share nine times in ten, but another choice of orbitals often changes a share by 10 to 60% of itself, and typically moves a centre by 0.1 eV, or by 0.3 for an early metal's d and 0.7 for a metal's p."}, "notes": ["Our DFT code projects the states on free atoms' orbitals, made orthogonal by Löwdin's method, and our own script averages over energy, so counts and shares are approximate.", "A shell's centre is the mean energy of the middle 80% of its filled states, over all its element's atoms, and its marks are the means around their 10% and 90% points. Its count includes its share of the bonds, so a formally empty shell has one too.", "Energies are from the Fermi level, and states are counted down to −12 eV, or −17 for Y 4d, Ge 4s and Ge 4p. A shell may have gaps between its marks, so its centre is a mean and needn't be a level. Weight in a distant band can pull a mark far out, and the centre too.", "Densities of states are of both spins, and are converged to about 5%, except beside narrow peaks and in dips. Those at the Fermi level are averaged over about 0.1 eV, so beside a steep edge they take in its tail.", "The rest of the states lies in shells that aren't named, such as most elements' outer s, or in no orbital, as between the atoms. Most metals' empty p shells aren't projected on, so their neighbours' counts and shares take in part of that weight.", "The d shell of Y is wide enough to take in part of the neighbours' states, so its weight in the filled states and at the Fermi level can be too high."], "values": {"filled_shells": {"Y 4d": {"electrons_per_atom": 2.1, "centre_eV": -1.67, "lower_mark_eV": -3.7, "upper_mark_eV": -0.2}, "Ni 3d": {"electrons_per_atom": 8.9, "centre_eV": -1.94, "lower_mark_eV": -2.5, "upper_mark_eV": -1.3}, "Ge 4s": {"electrons_per_atom": 1.4, "centre_eV": -8.37, "lower_mark_eV": -8.6, "upper_mark_eV": -6.7}, "Ge 4p": {"electrons_per_atom": 3.3, "centre_eV": -2.14, "lower_mark_eV": -3.4, "upper_mark_eV": -0.7}}, "states_at_the_fermi_level_per_eV_per_atom": 0.88, "mean_states_per_eV_per_atom_in_ranges_from_the_fermi_level": {"−1.5 to 0 eV": 0.77, "−0.3 to 0 eV": 0.99, "0 to 0.3 eV": 0.82, "0 to 1.5 eV": 1.08}, "shares_at_the_fermi_level_percent": {"Y 4d": 69, "Ni 3d": 10, "Ge 4p": 4, "the rest": 17}, "states_at_the_fermi_level_per_eV_per_atom_of_its_element": {"Y 4d": 0.97, "Ni 3d": 0.34, "Ge 4s": 0.02, "Ge 4p": 0.25}}, "structure": {"cell": {"a": 7.566, "c": 12.999}, "sites": [["Y", "4c", 0, 0, 0], ["Y", "16l", 0.1616, 0.6616, 0.1409], ["Ni", "8h", 0.3743, 0.8743, 0], ["Ge", "4a", 0, 0, 0.25]], "relaxed_in": "r²SCAN", "starting_structure": "a calculated one from the Alexandria database"}, "ground_state": {"method": "r²SCAN", "program": "our DFT code", "energy_above_hull_meV_per_atom": 40, "magnetic_order": "none"}, "notes_on_the_results": {"notes": ["Within 1.5 eV of the Fermi level the density of states, per eV and atom and averaged over about 0.1 eV, is highest (2.38) at the lower end of that range. Within 1.5 eV of the Fermi level it is lowest (0.23) at −1.20 eV."]}, "run_times": {"this_property": ["Our DFT code, r²SCAN single point with density of states (16 atoms, 6×6×6 k-mesh, 10×10×10 k-mesh for the density of states): 52 s on 16 vCPUs (Intel Xeon)."]}}